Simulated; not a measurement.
{"formula": "SrYAgSe3", "space_group": "Cmcm", "property": "Seebeck coefficient against doping and temperature", "of": {"carriers": "electrons"}, "method": {"name": "Boltzmann equation at a constant relaxation time, on HSE06's bands with spin–orbit coupling, as our own script fitted them to its levels and r²SCAN's", "program": "The DFT code and BoltzTraP2 26.3.1", "known_error": "In our only tests with gaps over 1 eV in r²SCAN, on three oxides and TiCoSb, whose gaps reach 2.2 eV, it fell short of all 14 measured coefficients, typically by a third. Our checks add no k-points between the lines that a note describes, so a value can occasionally be off by several times what they show, above all where many bands cross near an edge, as in a supercell."}, "notes": ["Each mass is that of one parabolic band with as many electrons and the same conductivity or Seebeck coefficient.", "The values without an axis are for grains of all orientations side by side.", "While one sign of carrier conducts, the coefficient depends on how the relaxation time changes with energy, and not on its length. The second set of values has scattering in proportion to the density of states, which in doped crystals missed measurements by more, nearly always falling short, and sometimes had the wrong sign.", "The highest power factor is sought among the dopings of 10¹⁷ to 10²¹ per cm³ that give the coefficient the carriers' own sign, and leave the Fermi level within 0.5 eV of the gap.", "Doping only moves the Fermi level in the static crystal's bands, which is crude at 10²¹ per cm³. Phonon drag and polarons are left out, and whether the crystal can be so doped or so heated isn't calculated.", "The remaining notes are on the crystal's structure and ground state.", "r²SCAN+rVV10 puts Cu's and Ag's filled d levels too high, so such a compound's gap is typically 0.6 to 1.1 eV too narrow, and can close."], "caution": "The crystal's structure or ground state is in some doubt; see the notes after the results.", "values": {"net_doping_per_cm3": [1e+18, 1e+19, 1e+20, 1e+21], "seebeck_coefficient_microvolt_per_K": {"300 K": [-456, -262, -101, -29], "600 K": [-552, -356, -174, -55], "900 K": [-611, -414, -224, -80]}, "seebeck_coefficient_with_scattering_by_density_of_states_microvolt_per_K": {"300 K": [-407, -215, -65, -6], "600 K": [-496, -300, -123, -21], "900 K": [-549, -352, -166, -34]}, "seebeck_coefficient_by_axis_microvolt_per_K": {"a": {"300 K": [-458, -264, -104, -34], "600 K": [-557, -361, -179, -63], "900 K": [-619, -421, -232, -88]}, "b": {"300 K": [-459, -265, -103, -17], "600 K": [-553, -356, -172, -35], "900 K": [-604, -407, -215, -53]}, "c": {"300 K": [-445, -251, -89, -23], "600 K": [-535, -338, -156, -45], "900 K": [-591, -394, -206, -74]}}, "conductivity_over_relaxation_time_1e18_per_ohm_m_s": {"300 K": [0.042, 0.42, 4.0, 35], "600 K": [0.04, 0.4, 3.9, 34], "900 K": [0.039, 0.39, 3.8, 33]}, "conductivity_over_relaxation_time_by_axis_1e18_per_ohm_m_s": {"a": {"300 K": [0.073, 0.73, 7.2, 69], "600 K": [0.072, 0.72, 7.1, 69], "900 K": [0.071, 0.71, 7.0, 67]}, "b": {"300 K": [0.03, 0.3, 2.9, 22], "600 K": [0.029, 0.29, 2.9, 21], "900 K": [0.028, 0.28, 2.7, 19]}, "c": {"300 K": [0.024, 0.23, 2.0, 13], "600 K": [0.02, 0.2, 1.8, 12], "900 K": [0.018, 0.18, 1.7, 12]}}, "undoped_seebeck_coefficient_microvolt_per_K": {"900 K": -160}, "undoped_seebeck_coefficient_with_scattering_by_density_of_states_microvolt_per_K": {"900 K": -319}, "undoped_seebeck_coefficient_by_axis_microvolt_per_K": {"a": {"900 K": -451}, "b": {"900 K": -236}, "c": {"900 K": 479}}, "undoped_conductivity_over_relaxation_time_1e18_per_ohm_m_s": {"900 K": 1.2e-05}, "undoped_conductivity_over_relaxation_time_by_axis_1e18_per_ohm_m_s": {"a": {"900 K": 1.8e-05}, "b": {"900 K": 7.9e-06}, "c": {"900 K": 9.2e-06}}, "undoped_carriers_of_each_sign_per_cm3": {"900 K": 170000000000000.0}, "fermi_level_above_the_conduction_band_bottom_eV": {"300 K": [-0.07, -0.01, 0.1, 0.4], "600 K": [-0.2, -0.08, 0.07, 0.39], "900 K": [-0.35, -0.17, 0.03, 0.38]}, "conductivity_mass_in_electron_masses": {"300 K": [0.67, 0.67, 0.7, 0.81], "600 K": [0.7, 0.7, 0.71, 0.83], "900 K": [0.73, 0.73, 0.74, 0.86]}, "seebeck_mass_in_electron_masses": {"300 K": [0.75, 0.75, 0.78, 0.96], "600 K": [0.79, 0.79, 0.82, 0.94], "900 K": [0.83, 0.83, 0.85, 0.92]}, "highest_power_factor_over_relaxation_time_1e10_W_per_m_K2_s": {"300 K": 4.2, "600 K": 13, "900 K": 24}, "doping_at_that_power_factor_per_cm3": {"300 K": 8e+19, "600 K": 3e+20, "900 K": 4e+20}, "seebeck_coefficient_at_that_power_factor_microvolt_per_K": {"300 K": -116, "600 K": -116, "900 K": -129}, "gap_of_these_bands_eV": 2.06}, "structure": {"cell": {"a": 4.163, "b": 13.716, "c": 10.627}, "sites": [["Ag", "4c", 0, 0.4723, 0.25], ["Sr", "4c", 0, 0.7547, 0.25], ["Y", "4a", 0, 0, 0], ["Se", "4c", 0, 0.0892, 0.25], ["Se", "8f", 0, 0.3584, 0.0548]], "relaxed_in": "r²SCAN+rVV10", "starting_structure": "a calculated one, made by putting other elements into a structure from the Materials Project or the Crystallography Open Database and relaxing it with the learned potential PET-OMat"}, "ground_state": {"method": "r²SCAN+rVV10", "program": "dft", "energy_above_hull_meV_per_atom": 9, "magnetic_order": "none"}, "notes_on_the_results": {"notes": ["The bands are r²SCAN's, corrected by a fit to HSE06's own levels at 36 k-points. Near the edges the fit misses a point that is left out of it by about 3 meV, on average.", "The bands have a gap of 2.06 eV, against a gap of 1.66 eV in r²SCAN with spin–orbit coupling.", "Within 0.3 eV of their bottom, the conduction bands have minima at the zone-boundary point k = (0, 1, 0) (one valley). Here k is in the reciprocal axes of the conventional cell. Valleys with a barrier of under 15 meV between them count as one. Where two bands cross, the interpolation can make the crossing look like a valley.", "The sums count the calculated bands' states within 1.2 eV of the band edges, with BoltzTraP2's limit on the Fermi function's argument (fd._FD_XMAX) set to 60. For the second set, our script finds the mean squared velocity at each energy in bins of 0.005 meV, on up to eight randomly shifted k-meshes.", "BoltzTraP2 interpolated the bands from 349 k-points that symmetry leaves distinct, and misses further points near the edges by about 1 meV. The crystal's lattice planes lie up to 10.6 Å apart, so each k-point near a band edge was put on a line of 12 across the zone, at right angles to those planes. As a check, the sums were repeated with lines of half as many, and with a Fourier series that is smoother from one line to the next, each time with other random shifts. That changes the given tables of Seebeck coefficients and conductivities by 3% or less, with a coefficient's size taken as at least 86 μV/K and at most 500.", "The undoped values hang on the gap, and the coefficient above all on the assumption that electrons and holes have the same relaxation time. At 900 K they hold only for a perfect crystal, since a real one's defects can outnumber so few carriers. At 300 and 600 K so few carriers cross the gap that they aren't given.", "The remaining notes are on the crystal's structure and ground state.", "The crystal lies 9 meV per atom above another structure of this formula, one from Alexandria in space group P2_1/m."]}, "run_times": {"this_property": ["r²SCAN single point, 2 runs (12 atoms): 11 s (48 k-points) and 19 s (144 k-points) on 4 vCPUs (AMD EPYC).", "r²SCAN single point with band energies, 2 runs (12 atoms, 48 k-points): 12 s (bands at 8 k-points) and 22 s (bands at 52 k-points) on 4 vCPUs (AMD EPYC).", "r²SCAN+SOC single point with band energies, 5 runs (12 atoms, 48 k-points): from 14 s (bands at 4 k-points) to 45 s (bands at 85 k-points) on 16 vCPUs (AMD EPYC), summing to 2.2 min.", "Gaussian-process model of a hybrid's correction to the bands, 3 runs: 1 s each on 4 vCPUs (AMD EPYC), summing to 3 s.", "HSE06+SOC single point with band energies, 3 runs (12 atoms, 12 k-points, light settings): from 68 s to 96 s (both of those: bands at 9 k-points) on 32 vCPUs (AMD EPYC), summing to 4.2 min.", "r²SCAN+SOC single point with band energies, 3 runs (12 atoms, 48 k-points): from 84 s (bands at 67 k-points) to 2.5 min (bands at 66 k-points) on 16 vCPUs (Intel Xeon), summing to 5.4 min.", "BoltzTraP2, band interpolation and Boltzmann transport, 3 runs (12 atoms, 9 bands): from 16 s (245 irreducible k-points) to 21 s (349 irreducible k-points) on 4 vCPUs (AMD EPYC), summing to 54 s.", "BoltzTraP2, band interpolation and search for valleys (12 atoms, 9 bands, 155 irreducible k-points): 4 s on 4 vCPUs (AMD EPYC).", "Together these used 4.4 vCPU-hours."]}}